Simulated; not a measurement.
{"formula": "Ir2InSi2", "space_group": "I4/mmm", "property": "relaxed structure and formation energy", "method": {"name": "r²SCAN", "program": "our DFT code", "known_error": "On alloys and other crystals with few anions or none in our tests, it missed measured formation enthalpies by 0.05 eV per atom and volumes by 1.5% on average. Its competing phases and elements may have used any of our builds. Put on one zero, their energies agreed within 0.13 meV per atom in nine of ten, but about one magnetic run in fifty ended in another state."}, "notes": ["A learned potential took the relaxation's first steps, and DFT finished it. No distortion of lower symmetry was looked for, except any that an order of spins or orbitals brings, so the crystal may be unstable against one.", "The values with spin–orbit coupling rest on a further run, with no atom moved. All the others leave it out. In our tests on six compounds, our DFT code and VASP differed by 0.01 eV per atom on average in the coupling's effect on the formation energy.", "The hull is built from a list of measured and predicted phases of these elements, in the same method. Most of those were relaxed by a learned potential and then loosely by DFT, which in a few left the potential's cell as it was.", "In our tests the cohesive energies of 22 transition metals missed by 0.4 eV per atom on average, and a compound carries its elements' errors in proportion.", "The states at the Fermi level are averaged over about 0.1 eV.", "The formation energy is relative to fcc Ir, tetragonal In and diamond Si.", "Our list of phases has no other structure of this formula, so none was compared."], "structure": {"cell": {"a": 3.685, "c": 11.765}, "sites": [["Ir", "4e", 0, 0, 0.3775], ["In", "2a", 0, 0, 0], ["Si", "4d", 0, 0.5, 0.25]], "relaxed_in": "r²SCAN", "before_relaxation": {"source": "a calculated one from the Alexandria database", "space_group": "I4/mmm", "cell": {"a": 3.715, "c": 11.836}, "sites": [["Ir", "4e", 0, 0, 0.3777], ["In", "2a", 0, 0, 0], ["Si", "4d", 0, 0.5, 0.25]]}}, "values": {"formation_energy_eV_per_atom": -0.559, "energy_above_hull_meV_per_atom": 40, "cohesive_energy_eV_per_atom": 5.76, "band_gap_eV": 0.0, "states_at_fermi_level_per_eV_per_atom": 0.29, "unenhanced_sommerfeld_coefficient_mJ_per_K2_per_mol_of_atoms": 0.69, "density_g_per_cm3": 11.54, "volume_Å3_per_atom": 15.98, "magnetic_order": "none", "formation_energy_with_spin_orbit_eV_per_atom": -0.54, "band_gap_with_spin_orbit_eV": 0.0, "states_at_fermi_level_with_spin_orbit_per_eV_per_atom": 0.28, "dimensions_of_bonding": 3, "is_polar": false, "nearest_neighbours_Å": {"Ir–Si": 2.38, "Ir–In": 2.98}, "neighbours": {"Ir": "4 Si at 2.38 Å, 1 Ir at 2.88 Å and 4 In at 2.98 Å", "In": "8 Ir at 2.98 Å [distorted cube]", "Si": "4 Ir at 2.38 Å and 4 Si at 2.61 Å"}, "shortest_distances_of_other_pairs_Å": {"In–Si": 3.47, "In–In": 3.69}, "lowest_mixture_of_other_formulas": [{"formula": "Ir4Si5", "space_group": "P2_1/m", "share_of_atoms": 0.6, "formation_energy_eV_per_atom": -0.716, "structure_is_from": "the Materials Project"}, {"formula": "IrIn3", "space_group": "Pnma", "share_of_atoms": 0.267, "formation_energy_eV_per_atom": -0.269, "structure_is_from": "the Materials Project"}, {"formula": "IrSi", "space_group": "Pnma", "share_of_atoms": 0.133, "formation_energy_eV_per_atom": -0.731, "structure_is_from": "the Materials Project"}], "energy_above_that_mixture_meV_per_atom": 40}, "notes_on_the_results": {"notes": ["No lower state came from starting with parallel spins."]}, "run_times": {"relaxation_and_ground_state": ["The learned potential PET-MAD, first guess at the structure, which DFT may not use (5 atoms): 15 s on 4 vCPUs (AMD EPYC).", "Our DFT code, r²SCAN single point, 5 runs (5 atoms): from 6 s (400 k-points, light settings) to 10 s (1,125 k-points) on 4 vCPUs (AMD EPYC), summing to 40 s.", "Our DFT code, r²SCAN relaxation (5 atoms, 512 k-points, 6 steps): 13 s on 4 vCPUs (AMD EPYC).", "Our DFT code, r²SCAN single point with band energies (5 atoms, 576 k-points, bands at 256 k-points): 12 s on 4 vCPUs (AMD EPYC).", "Our DFT code, r²SCAN single point with density of states (5 atoms, 243 k-points, 1,944-point k-mesh for the density of states): 8 s on 4 vCPUs (AMD EPYC).", "Our DFT code, r²SCAN+SOC single point with density of states (5 atoms, 243 k-points, 1,944-point k-mesh for the density of states): 9 s on 16 vCPUs (AMD EPYC).", "Together these used 8.3 vCPU-minutes."]}}